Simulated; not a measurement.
{"film": "amorphous In–Ga–Zn oxide (In:Ga:Zn = 2:1:1)", "defect": "one added H", "method": "Plane-wave PAW DFT in VASP 6.6.1, with the potentials In_d, Ga_d_GW, Zn, O and H, at 450 eV, in a periodic amorphous cell of about 72 metal atoms, made self-consistent at the one k-point (¼, ¼, ¼). Each run begins with a rough one in PBEsol, which in a charged cell gives a BRMIX warning, as it starts from neutral atoms. Every run is a single point at a structure that r²SCAN relaxed in our DFT code, in a cell that a learned potential had quenched. A defect's structure is a minimum from a search about one site. It needn't be the lowest there, nor its charge the stable one. The cell has one defect for about 100 O, and a uniform background cancels any charge. Its O are matched to the perfect film's by the least movement, which also names any vacant site, and a distance from the defect is from the nearest of that site and its H. The O K edge is the absorption of X-rays by one O's 1s electron, in the dipole approximation, as the mean of three polarisations. The cell is made self-consistent, without spin, with a whole 1s electron or half of one taken from that O and from the cell, in the meta-GGA r²SCAN or LAK. With that density held, the empty levels are found at four special k-points. A line's energy is its level, plus the cost in total energy of the whole hole in the same functional, plus one constant for each method, which puts crystalline ZnO's highest peak at 537.6 eV, the median of seven published spectra, which span 1.1 eV. Lines are Gaussians, 1 eV wide at half height, and there are no vibrations or excitations of a second electron. Everything is for 528 to 548 eV. The edge is where the cross-section first reaches 0.25 Mb, the mean energy is weighted by it, and a peak is a maximum that stands out by 3% of the highest. An initial-state shift is the depth of r²SCAN's 1s level with no hole, less the mean in the perfect cell. For that, the levels of the half of the atoms that lie furthest from the defect are aligned with the perfect cell's. The O is the hydroxyl's, or at a vacancy the one within 4 Å whose level the vacancy changes most, up or down. It's compared with the O at the same site of the perfect film. A film's spectrum would be the mean over all its O. The initial-state shifts aren't corrected for the charged defect's periodic images or background. In, Ga and Zn count as bonded to O within 2.65, 2.35 and 2.5 Å, and to H within 2.45, 2.2 and 2.25, and H to O within 1.3.", "film's_making": "The film is modelled by 8 cubic, periodic and stoichiometric cells of 171 atoms, with no surface and no hydrogen of their own. A learned potential cooled each from a melt, at 10 K/ps from 1,900 to 700 K, at no pressure. r²SCAN relaxed the cells to zero pressure, though a cube keeps a shear stress of about 1 GPa, and aged them: it put a vacancy (neutral, and +2) or a proton at each O, or a hydride beside each metal atom, relaxed, undid that and relaxed again, and kept any form that was over 0.04 eV lower with no O–O or metal–metal bond. A wider search can still find lower ones. A sputtered or ALD film isn't made so, and its structure may differ.", "known_errors": "At three sites in r²SCAN with a whole hole, a 3×3×3 mesh in place of the four k-points changed the cross-section by 1% on average, and moved the edge and peaks by at most 0.1 eV, though a faint peak can come or go. No larger cell was tried, and no second code has repeated a spectrum.", "lab_check": "Six measured peaks of crystalline β-Ga₂O₃, In₂O₃ and Mg(OH)₂ were compared with our nearest ones. On the scale that we had fixed beforehand, from the highest peaks of ZnO and MgO, r²SCAN's with a whole hole were 1.0 eV off on average, or 30% of the peaks' spacing, which misses our bar of 15%. That matched different peaks of MgO, so after seeing the spectra we set the scale here on ZnO alone. On it the miss is 0.5 eV (15%) with a whole hole in either functional, which is no fresh test. Half a hole does as well on the oxides, but gives no separate first peak in the hydroxide. The heights weren't checked, and we found no measured spectrum of a film like these or of a defect.", "series": "O K edges: added H atoms in amorphous In–Ga–Zn oxide (In:Ga:Zn = 2:1:1)", "cell": {"name": "cell 7, site 149", "atoms_with_no_defect": "In36 Ga18 Zn18 O99", "side_Å": 13.11, "film's_density_g/cm³": 6.1}, "charge": "+1", "hydrogen_is": "a hydroxyl", "atoms_within_4_Å_of_the_defect_or_described_below,_by_their_numbers_in_this_cell,_xyz_in_Å": "H 171: 0.00 0.00 0.00; O 78: 0.13 0.94 -0.25; O 149: -0.02 -1.67 1.40; O 108: 0.63 -1.92 -1.30; Zn 56: -0.36 1.18 -2.23; In 29: 2.30 1.38 -0.01; O 76: 2.03 0.26 1.88; O 120: -1.83 0.01 2.13; In 33: 0.17 0.66 2.73; In 21: 2.05 -1.88 1.53; In 2: -0.86 3.04 0.41; In 32: -3.04 -0.75 0.64; O 82: 2.70 0.23 -1.74; O 138: -1.25 -0.39 -2.99; In 28: -0.34 -3.29 0.00; O 163: -1.24 2.81 -1.64; Ga 43: -0.35 -1.97 -2.88; O 92: -2.41 -2.68 0.07; O 102: 0.32 2.82 2.29; Zn 67: -1.19 -1.81 2.94; O 142: 1.57 3.41 -0.15; In 18: 2.61 -1.97 -1.94", "about_this_form": ["A wider search in r²SCAN has since found a lower form at this site and charge."], "O": "atom 78", "is": "a hydroxyl's O", "neighbours_(and_how_many_O_each_metal_has)": "Zn at 2.06 Å (4 O), In at 2.23 Å (5 O), In at 2.42 Å (6 O); H at 0.978 Å", "from_the_defect_Å": 0.98, "in_the_perfect_film": "Zn at 2.06 Å (4 O), In at 2.16 Å (5 O), In at 2.20 Å (6 O), In at 2.22 Å (6 O)", "moved_from_there_Å": 0.31, "initial-state_shift_in_r²SCAN_eV": 0.97, "of_which_the_change_from_the_perfect_film_eV": 1.1, "absorption_in_the_perfect_film": {"cross-section_in_Mb_at_every_0.5_eV_from_528_eV": {"r²SCAN, whole hole": "0.00 0.00 0.00 0.00 0.02 0.05 0.14 0.31 0.50 0.63 0.76 0.87 0.84 0.71 0.75 0.91 0.86 0.78 0.73 0.64 0.57 0.61 0.66 0.62 0.57 0.53 0.50 0.47 0.46 0.42 0.38 0.37 0.35 0.32 0.29 0.28 0.27 0.25 0.27 0.30 0.31", "r²SCAN, half a hole": "0.00 0.00 0.00 0.01 0.05 0.12 0.23 0.36 0.47 0.59 0.75 0.87 0.82 0.74 0.89 1.05 1.03 0.96 0.89 0.75 0.70 0.80 0.84 0.79 0.74 0.68 0.63 0.60 0.57 0.52 0.49 0.47 0.42 0.38 0.35 0.33 0.31 0.31 0.33 0.33 0.35", "LAK, whole hole": "0.00 0.00 0.00 0.00 0.02 0.06 0.16 0.33 0.50 0.62 0.74 0.86 0.84 0.73 0.81 0.91 0.81 0.72 0.66 0.60 0.54 0.59 0.62 0.58 0.55 0.52 0.49 0.46 0.45 0.40 0.37 0.36 0.35 0.31 0.29 0.27 0.26 0.25 0.27 0.30 0.30"}, "peaks_in_eV_(and_Mb)": {"r²SCAN, whole hole": "533.7 (0.88), 535.6 (0.92), 539.0 (0.66)", "r²SCAN, half a hole": "533.6 (0.87), 535.6 (1.06), 538.9 (0.84)", "LAK, whole hole": "533.7 (0.87), 535.4 (0.91), 538.9 (0.62)"}, "edge_eV": {"r²SCAN, whole hole": 531.34, "r²SCAN, half a hole": 531.07, "LAK, whole hole": 531.29}, "mean_energy_eV": {"r²SCAN, whole hole": 538.15, "r²SCAN, half a hole": 538.34, "LAK, whole hole": 538.11}}, "absorption_with_the_defect": {"cross-section_in_Mb_at_every_0.5_eV_from_528_eV": {"r²SCAN, whole hole": "0.00 0.00 0.00 0.00 0.00 0.00 0.00 0.00 0.02 0.06 0.17 0.34 0.49 0.58 0.70 0.89 1.16 1.43 1.44 1.31 1.14 0.93 0.73 0.62 0.59 0.57 0.53 0.50 0.51 0.46 0.39 0.34 0.35 0.39 0.39 0.36 0.33 0.31 0.32 0.33 0.32", "r²SCAN, half a hole": "0.00 0.00 0.00 0.00 0.00 0.00 0.00 0.01 0.05 0.12 0.22 0.32 0.41 0.48 0.55 0.61 0.70 0.89 1.11 1.16 1.21 1.29 1.21 1.11 1.03 0.88 0.76 0.75 0.72 0.60 0.47 0.44 0.48 0.49 0.46 0.42 0.38 0.37 0.37 0.37 0.38", "LAK, whole hole": "0.00 0.00 0.00 0.00 0.00 0.00 0.00 0.00 0.01 0.05 0.16 0.34 0.50 0.60 0.72 0.93 1.20 1.47 1.47 1.29 1.08 0.85 0.67 0.56 0.54 0.53 0.51 0.49 0.50 0.47 0.40 0.35 0.35 0.38 0.38 0.35 0.32 0.31 0.31 0.32 0.32"}, "peaks_in_eV_(and_Mb)": {"r²SCAN, whole hole": "536.7 (1.47), 544.7 (0.40)", "r²SCAN, half a hole": "538.5 (1.29), 544.3 (0.50)", "LAK, whole hole": "536.7 (1.51)"}, "edge_eV": {"r²SCAN, whole hole": 533.24, "r²SCAN, half a hole": 533.13, "LAK, whole hole": 533.26}, "mean_energy_eV": {"r²SCAN, whole hole": 539.13, "r²SCAN, half a hole": 539.75, "LAK, whole hole": 539.09}}, "change_from_the_perfect_film_eV": {"edge": {"r²SCAN, whole hole": 1.9, "r²SCAN, half a hole": 2.06, "LAK, whole hole": 1.97}, "mean energy": {"r²SCAN, whole hole": 0.98, "r²SCAN, half a hole": 1.41, "LAK, whole hole": 0.97}}, "run_times": ["r²SCAN ground state, with core levels and field gradients, in VASP, 2 runs (171 to 172 atoms): 644 to 834 s each on 16 vCPUs (AMD EPYC, Intel Xeon).", "r²SCAN single point with a core hole, and its absorption at that density, in VASP, 2 runs (171 to 172 atoms): 3,217 to 3,302 s each on 16 vCPUs (Intel Xeon).", "r²SCAN single point with half a core hole, and its absorption at that density, in VASP, 2 runs (171 to 172 atoms): 2,920 to 3,555 s each on 16 vCPUs (AMD EPYC).", "LAK single point with a core hole, and its absorption at that density, in VASP, 2 runs (171 to 172 atoms): 1,865 to 2,274 s each on 16 vCPUs (AMD EPYC, Intel Xeon).", "LAK ground state, with core levels and field gradients, in VASP, 2 runs (171 to 172 atoms): 759 to 830 s each on 16 vCPUs (AMD EPYC, Intel Xeon)."]}